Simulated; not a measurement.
{"formula": "Mn3Pd2Pt3", "space_group": "Cmmm", "property": "magnetic ground state among collinear orders", "method": {"name": "r²SCAN", "program": "dft", "known_error": "On metals of V to Ni other than oxides and halides in our tests, it told rightly whether a magnet has a net moment or is an antiferromagnet in 82 of 96, made strong magnets' net moments 14% too large on average, and gave moments to 13 of 22 that have no magnetic order. Its competing phases and elements may have used any of our builds. Put on one zero, their energies agreed within 0.13 meV per atom in nine of ten, but about one magnetic run in fifty ended in another state."}, "notes": ["The moments are spins alone, and a site's is that within a sphere whose radius is about 0.4 of its atom's shortest bond.", "A label such as Mn1 counts that element's sites, in the structure's order.", "The values with spin–orbit coupling rest on a further run, with no atom moved and the spins started along c. All the others leave it out.", "Moments that are too large can reverse the polarisation's sign, as they do in iron.", "In our tests r²SCAN made most magnetic metals' net moments too large, a few by over half. A weak moment can be several times too large, and even a large one may not be real.", "r²SCAN's large moments on Mn made several metals' volumes over 5% too large in our tests."], "caution": "Some of these results are doubtful; see the notes after them.", "structure": {"cell": {"a": 7.565, "b": 7.903, "c": 3.966}, "sites": [["Mn", "2a", 0, 0, 0], ["Mn", "4j", 0, 0.2641, 0.5], ["Pd", "4e", 0.25, 0.25, 0], ["Pt", "2b", 0.5, 0, 0], ["Pt", "4h", 0.2343, 0, 0.5]], "relaxed_in": "r²SCAN", "starting_structure": "a calculated one from the Open Quantum Materials Database"}, "values": {"magnetic_order": "ferrimagnetic", "kind_of_order_is_decided_in_this_method": true, "net_moment_μB_per_formula_unit": 4.27, "magnetisation_T": 0.42, "site_moments_μB": {"Mn1": -4.06, "Mn2": 4.07, "Pt1": 0.17, "Pt2": 0.07}, "spin_polarisation_at_fermi_level_percent": -24, "with_spin_orbit": {"sizes_of_spin_moments_μB": {"Mn": 4.06, "Pt": 0.1}, "net_spin_moment_μB_per_formula_unit": 4.27}, "without_it_on_the_same_k_points": {"sizes_of_spin_moments_μB": {"Mn": 4.07, "Pt": {"from": 0.07, "to": 0.17}}, "net_spin_moment_μB_per_formula_unit": 4.29}, "list_of_orders": [{"order": "the ground state's order (spins opposed in all of the Mn1–Mn2 pairs at 3.00 Å, none of the Mn2–Mn2 pairs at 3.64 Å and none at 3.68 Å)", "energy_meV_per_magnetic_atom": -78}, {"order": "spins opposed in all of the Mn1–Mn2 pairs at 3.00 Å, all of the Mn2–Mn2 pairs at 3.64 Å and half at 3.68 Å", "energy_meV_per_magnetic_atom": -43}, {"order": "spins opposed in half of the Mn1–Mn2 pairs at 3.00 Å, none of the Mn2–Mn2 pairs at 3.64 Å and all at 3.68 Å", "energy_meV_per_magnetic_atom": -42}, {"order": "parallel spins", "energy_meV_per_magnetic_atom": 0}]}, "ground_state": {"method": "r²SCAN", "program": "dft", "energy_above_hull_meV_per_atom": 15}, "notes_on_the_results": {"notes": ["By their coarse meshes of k-points, the list's energies can be several meV off.", "The polarisation is averaged over about 0.1 eV, and is negative since it favours the minority spin.", "Spins are opposed in all of the Mn1–Mn2 pairs at 2.88 Å and in none of the Mn2–Mn2 pairs at 3.73 Å.", "This is the lowest state found from 13 collinear starts. The list's distances and energies, per Mn, are from rougher runs with fewer k-points, on the structure relaxed from parallel spins. With the two compared states relaxed and with the full k-points, this state lies 104 meV per Mn below parallel spins. The list leaves out further states, from −32 up."]}}